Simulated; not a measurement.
{"formula": "La3Au5", "space_group": "Fdd2", "property": "plasma frequency and Fermi velocity", "method": {"name": "r²SCAN", "program": "The DFT code and BoltzTraP2 26.3.1", "known_error": "In our tests on 28 metals, its plasma frequencies missed the measured ones by 13% in the median and were mostly too high, most of all in the magnets Fe and FeSn, at 1.7 and 2.6 times the measured."}, "notes": ["BoltzTraP2 interpolated the bands from 612 irreducible k-points. The sums over the Fermi surface are at 300 K, without spin–orbit coupling. The plasma frequency is Drude's, unscreened. All electrons are taken to have one mean free path λ, which isn't calculated. Correlations that make electrons heavier are left out."], "values": {"plasma_frequency_eV": 2.35, "rms_fermi_velocity_1e5_m_per_s": 2.95, "resistivity_times_mean_free_path_1e-16_ohm_m2": 28.6, "lowest_plasma_frequency_eV": 2.09, "highest_plasma_frequency_eV": 2.49, "resistivity_times_mean_free_path_along_best_axis_1e-16_ohm_m2": 24.9, "resistivity_times_mean_free_path_along_worst_axis_1e-16_ohm_m2": 36.5}, "structure": {"cell": {"a": 6.027, "b": 17.724, "c": 15.174}, "sites": [["La", "8a", 0, 0, 0], ["La", "16b", 0.0459, 0.1661, 0.508], ["Au", "8a", 0, 0, 0.4388], ["Au", "16b", 0.0403, 0.1639, 0.0856], ["Au", "16b", 0.0908, 0.1913, 0.9002]], "relaxed_in": "r²SCAN", "starting_structure": "a calculated one from the Alexandria database"}, "ground_state": {"method": "r²SCAN", "program": "dft", "energy_above_hull_meV_per_atom": 42, "magnetic_order": "none"}, "notes_on_the_results": {"notes": ["The plasma frequency is 2.49 eV along a, 2.45 along c and 2.09 along b, with a root mean square of 2.35. On their own k-mesh, these sums have 0.62 states per eV and atom at the Fermi level.", "The resistivity times λ is 24.9 × 10⁻¹⁶ Ω m² along c, 26.9 along a and 36.5 along b, with a harmonic mean of 28.6."]}, "run_times": {"this_property": ["r²SCAN single point with band energies, 7 runs (16 atoms, 160 k-points): from 31 s (bands at 44 k-points) to 2.1 min (bands at 320 k-points) on 16 vCPUs, summing to 12 min.", "BoltzTraP2, band interpolation and Boltzmann transport, 4 runs (16 atoms): from 3 s (10 bands, 121 irreducible k-points) to 6 s (9 bands, 612 irreducible k-points) on 4 vCPUs (AMD EPYC), summing to 17 s.", "Together these used 3.1 vCPU-hours."]}}